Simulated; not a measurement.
{"formula": "AlP", "space_group": "F-43m", "property": "a dopant's or impurity's charge states, levels and formation energy", "of": {"defect": "Si on P's site"}, "series": ["Guests on P's site in AlP (F-43m)", "Si on P's site in different crystals"], "results": {"r²SCAN": {"method": {"name": "r²SCAN supercell at one k-point, searched from several starting structures in PBEsol, corrected for its size, and set against HSE06's band edges, with the energies of the states that are stable or nearly so from a larger supercell of 128 atoms", "program": "VASP 6.6.1 for the supercells and the alignment of the band edges, and our DFT code for the host's permittivities, gap in HSE06 and competing phases, with our own scripts for the search, the relaxations and the size correction", "known_error": "As it's run here, 23 levels of single acceptors were 0.20 eV from measured ones on average, or 48% of their mean depth, and mostly too deep. It gave no value for 1 more, which may be the harder ones. The tests of the method as it's run here weren't blind: the calculation, and our rules for which values count, were refined after results on those cases had been seen, though nothing was fitted to them. With earlier builds and no larger supercell, a blind test missed our pass mark on 15 acceptors, whose depths were 0.20 eV from measured ones on average (75% of the mean depth), and mostly too large. Localised holes have come out as much as 0.8 eV too deep, which for Zn in Ga₂O₃ was 108% of the measured depth. Formation energies were checked only for 8 interstitial 3d metals in Si, and were 0.43 eV (16%) from measured ones on average, and mostly too low.", "formation_energies": "They are VASP's, all lowered by 0.01 eV, which is our DFT code's difference from it on single points at a charge of −1, each with its own elements. That is because VASP's PAW files here are lighter."}, "values": {"host_band_gap_in_HSE06_eV": 2.28, "stable_charges": [1, 0, -1], "transition_levels": [{"charges": "+1/0", "above_valence_band_eV": null, "below_conduction_band_eV": null}, {"charges": "0/-1", "rests_on": "the carrier's orbital in the distorted cell without it, which avoids self-interaction", "above_valence_band_eV": 0.93, "below_conduction_band_eV": 1.35, "kind": "hole localised at the defect"}], "formation_energy_with_fermi_level_at_valence_band_top_eV": {"+1": 1.3, "0": 1.55, "-1": 2.48}, "formation_energy_with_fermi_level_in_mid_gap_eV": 1.34, "growth_for_these_energies": {"favours_the_defect": "most", "chemical_potentials_from_elements_at_0_K_eV": {"Si": 0.0, "P": -1.49}, "in_equilibrium_with": ["elemental Al", "elemental Si"]}, "unpaired_electrons": {"+1": null, "0": 1, "-1": 0}}, "bader_charges": {"method": "Bader's partition of r²SCAN's density in our DFT code, on VASP's structures and spins, in units of e. They are usually much smaller than formal charges.", "by_the_cell's_charge": {"+1": {"guest": -1.84, "atom_that_it_replaces": -2.21, "nearest_neighbours": [{"element": "Al", "count": 4, "mean_charge": 2.12, "in_the_perfect_crystal": 2.21}]}, "−1": {"guest": -2.47, "atom_that_it_replaces": -2.21, "nearest_neighbours": [{"element": "Al", "count": 4, "mean_charge": 2.14, "in_the_perfect_crystal": 2.21}]}}}, "second_code": {"method": "Our DFT code repeated the stable states in r²SCAN as single points on VASP's structures and spins, with its own PAW files and its own energies of the elements. It then searched each for a lower electronic state, with the spin free and the atoms held. The structures, the band edges, any change in a larger supercell and any hydrogen-like estimate are taken from the first calculation, so those aren't checked. For a localised carrier only the closed shell at its structure was repeated, since its energy is taken from that.", "levels_above_valence_band": {"(0/−1)": {"VASP_eV": 0.93, "dft_eV": 0.92, "difference_as_percent_of_the_gap": -0.6}}, "formation_energy_from_the_elements_in_mid_gap": {"VASP_eV": 2.83, "dft_eV": 2.83, "difference_as_percent": -0.2}, "search_by_charge": {"+1": "It found no state more than 0.05 eV lower.", "−1": "It found no state more than 0.05 eV lower."}}}, "HSE06": {"method": {"name": "HSE06 supercell at one k-point, with the atoms relaxed from where r²SCAN left them after a search in PBEsol, and corrected for its size, with r²SCAN's changes of energy in a larger supercell of 128 atoms", "program": "Our DFT code, after the semilocal runs in VASP 6.6.1, with our own scripts for the search, the relaxations and the size correction", "known_error": "As it's run here, 22 levels of single acceptors were 0.12 eV from measured ones on average, or 29% of their mean depth. It gave no value for 2 more, which may be the harder ones. The tests of the method as it's run here weren't blind: the calculation, and our rules for which values count, were refined after results on those cases had been seen, though nothing was fitted to them. It usually binds a localised hole less deeply than the study in r²SCAN does."}, "values": {"host_band_gap_eV": 2.28, "stable_charges": [1, 0, -1], "transition_levels": [{"charges": "+1/0", "above_valence_band_eV": 0.22, "below_conduction_band_eV": 2.07}, {"charges": "0/-1", "above_valence_band_eV": 0.74, "below_conduction_band_eV": 1.54}], "capture_of_a_carrier": {"charge_before": 0, "captures": "electron", "zero_phonon_line_eV": 1.54, "relaxation_energy_eV": 0.4, "mean_phonon_energy_meV": 46, "huang_rhys_factor": 8.7, "classical_barrier_to_nonradiative_capture_eV": 0.82, "emission_peak_if_radiative_eV": 1.14, "emission_width_at_300_K_eV": 0.38}}}, "DD-RSH-CAM": {"method": {"name": "DD-RSH-CAM supercell at one k-point, with the atoms relaxed from where r²SCAN left them after a search in PBEsol, and corrected for its size, with r²SCAN's changes of energy in a larger supercell of 128 atoms", "program": "Our DFT code, after the semilocal runs in VASP 6.6.1, with our own scripts for the search, the relaxations and the size correction", "known_error": "As it's run here, 20 levels of single acceptors were 0.53 eV from measured ones on average, or 122% of their mean depth, and mostly too deep. We count that as a miss. It gave no value for 4 more, which may be the harder ones. The tests of the method as it's run here weren't blind: the calculation, and our rules for which values count, were refined after results on those cases had been seen, though nothing was fitted to them. Localised holes have come out over 1 eV too deep, which for Li in MgO is over 150% of the measured depth."}, "values": {"host_band_gap_eV": 2.49, "stable_charges": [1, 0, -1], "transition_levels": [{"charges": "+1/0", "above_valence_band_eV": 0.35, "below_conduction_band_eV": 2.14}, {"charges": "0/-1", "above_valence_band_eV": 0.87, "below_conduction_band_eV": 1.62}]}}}, "formation_energy_from_the_elements_in_mid_gap": {"about": "The guest comes from its element at 0 K, and any atom that it replaces returns to its own, so no compound limits their chemical potentials. The Fermi level is in the middle of HSE06's gap, and each method has its own lowest charge there. The elements have r²SCAN's structures and magnetic orders in each method, but for weak moments and moves worth under 0.05 eV, and any change that r²SCAN found in a larger supercell is added in each. Unless it's noted otherwise, the r²SCAN and rev-vdW-DF2 values are VASP's, shifted by our DFT code's difference from it on single points in r²SCAN. The HSE06 value comes from the same code and supercells as its levels, with no dispersion forces. The rev-vdW-DF2 value comes from single points in VASP on r²SCAN's structures and spins, at each charge within 0.5 eV of the lowest in r²SCAN. HSE06's and rev-vdW-DF2's formation energies haven't been checked against measurements.", "r²SCAN": {"program": "VASP, shifted towards our DFT code", "charge": -1, "energy_eV": 2.83}, "HSE06": {"program": "our DFT code", "charge": -1, "energy_eV": 2.75, "by_charge_with_fermi_level_at_valence_band_top_eV": {"+1": 2.94, "0": 3.15, "−1": 3.9}}, "rev-vdW-DF2": {"program": "VASP, shifted towards our DFT code", "charge": -1, "energy_eV": 2.56}, "agreement": {"on_the_sign": "they agree", "spread_eV": 0.27, "spread_as_percent_of_the_mean_size": 10}}, "explaining_quantities": {"about": "These are for the first supercell, and the charges that came out stable, except those whose energy is only an estimate. Each functional relaxes from the last one's structure, and stops once it's predicted to gain under 8 meV more (16 in r²SCAN, after its first step), so distances may be a few hundredths of an Å off its own minimum, or still the last one's. One k-point can split bonds that should be equal, by as much as 6% for a soft centre in a narrow gap, and so a splitting of that size doesn't show a real distortion. A guest's move off its site may be false too. Orbitals are Kohn–Sham ones at the supercell's one k-point, which misses the band edges, and count from that functional's own valence-band top with no correction for the cell's charge, so they aren't transition levels. The nearest atoms needn't all be bonded.", "host_band_edges_on_r²SCAN's_structure_with_the_mean_potentials_aligned": {"r²SCAN": {"valence_band_top_eV": 0.0, "conduction_band_bottom_eV": 1.93}, "HSE06": {"valence_band_top_eV": -0.3, "conduction_band_bottom_eV": 1.98}}, "host_static_permittivity_in_r²SCAN_principal_values": [9.5, 9.5, 9.5], "r²SCAN": {"moments_and_shares": "within VASP's atomic spheres", "nearest_atoms_of_the_replaced_atom_Å": {"Al": [2.37, 2.37, 2.37, 2.37]}, "by_charge": {"+1": {"is_settled": false, "no_atom_moved_in_this_functional": true, "nearest_atoms_Å": {"Al": [2.39, 2.39, 2.53, 2.55]}, "guest_off_its_site_Å": 0.13, "largest_move_of_a_host_atom_Å": 0.17, "the_cell's_moment_μB": 0, "highest_filled_orbital": {"eV": -0.07, "percent_on_the_guest": 26}, "lowest_empty_orbital": {"eV": 0.3, "percent_on_the_guest": 25}}, "0": {"nearest_atoms_Å": {"Al": [2.39, 2.39, 2.46, 2.5]}, "guest_off_its_site_Å": 0.08, "largest_move_of_a_host_atom_Å": 0.11, "percent_of_the_trapped_carrier_on_the_guest": 34}, "-1": {"no_atom_moved_in_this_functional": true, "nearest_atoms_Å": {"Al": [2.37, 2.37, 2.37, 2.37]}, "guest_off_its_site_Å": 0.02, "largest_move_of_a_host_atom_Å": 0.02, "the_cell's_moment_μB": 0, "highest_filled_orbital": {"eV": 0.44, "percent_on_the_guest": 27}, "lowest_empty_orbital": {"eV": 2.55, "percent_on_the_guest": 1}}}}, "HSE06": {"moments_and_shares": "Hirshfeld's and Voronoi's, in our DFT code", "nearest_atoms_of_the_replaced_atom_Å": {"Al": [2.37, 2.37, 2.37, 2.37]}, "by_charge": {"+1": {"nearest_atoms_Å": {"Al": [2.44, 2.5, 2.59, 2.59]}, "guest_off_its_site_Å": 0.09, "largest_move_of_a_host_atom_Å": 0.17, "the_cell's_moment_μB": 2, "moment_on_the_guest_μB": 0.74, "highest_filled_orbital": {"eV": -0.05, "percent_on_the_guest": 10}, "lowest_empty_orbital": {"eV": 0.8, "percent_on_the_guest": 34}}, "0": {"nearest_atoms_Å": {"Al": [2.4, 2.4, 2.49, 2.49]}, "guest_off_its_site_Å": 0.09, "largest_move_of_a_host_atom_Å": 0.12, "the_cell's_moment_μB": 1, "moment_on_the_guest_μB": 0.35, "highest_filled_orbital": {"eV": 0.07, "percent_on_the_guest": 16}, "lowest_empty_orbital": {"eV": 1.16, "percent_on_the_guest": 32}}, "-1": {"no_atom_moved_in_this_functional": true, "nearest_atoms_Å": {"Al": [2.37, 2.37, 2.37, 2.37]}, "guest_off_its_site_Å": 0.02, "largest_move_of_a_host_atom_Å": 0.02, "the_cell's_moment_μB": 0, "highest_filled_orbital": {"eV": 0.38, "percent_on_the_guest": 26}, "lowest_empty_orbital": {"eV": 2.92, "percent_on_the_guest": 1}}}}, "DD-RSH-CAM": {"moments_and_shares": "Hirshfeld's and Voronoi's, in our DFT code", "nearest_atoms_of_the_replaced_atom_Å": {"Al": [2.37, 2.37, 2.37, 2.37]}, "by_charge": {"+1": {"nearest_atoms_Å": {"Al": [2.44, 2.5, 2.59, 2.59]}, "guest_off_its_site_Å": 0.09, "largest_move_of_a_host_atom_Å": 0.17, "the_cell's_moment_μB": 2, "moment_on_the_guest_μB": 0.73, "highest_filled_orbital": {"eV": -0.05, "percent_on_the_guest": 11}, "lowest_empty_orbital": {"eV": 1.03, "percent_on_the_guest": 34}}, "0": {"nearest_atoms_Å": {"Al": [2.4, 2.4, 2.49, 2.49]}, "guest_off_its_site_Å": 0.09, "largest_move_of_a_host_atom_Å": 0.12, "the_cell's_moment_μB": 1, "moment_on_the_guest_μB": 0.35, "highest_filled_orbital": {"eV": 0.08, "percent_on_the_guest": 28}, "lowest_empty_orbital": {"eV": 1.4, "percent_on_the_guest": 32}}, "-1": {"no_atom_moved_in_this_functional": true, "nearest_atoms_Å": {"Al": [2.37, 2.37, 2.37, 2.37]}, "guest_off_its_site_Å": 0.02, "largest_move_of_a_host_atom_Å": 0.02, "the_cell's_moment_μB": 0, "highest_filled_orbital": {"eV": 0.39, "percent_on_the_guest": 26}, "lowest_empty_orbital": {"eV": 3.13, "percent_on_the_guest": 1}}}}}, "structure": {"host": {"relaxed_in": "r²SCAN", "relaxed_by": "our DFT code", "cell": {"a": 5.478}, "sites": [["Al", "4a", 0, 0, 0], ["P", "4c", 0.25, 0.25, 0.25]], "starting_structure": "a measured one from the Crystallography Open Database"}, "defect_in_r²SCAN": {"supercell_vectors_Å": [[-8.218, 0.0, 8.218], [0.0, 8.218, 8.218], [-8.218, 8.218, 0.0]], "the_16_nearest_atoms_from_the_guest_by_charge_Å": {"+1, not settled": [["Al", -1.43, -1.29, -1.43], ["Al", 1.42, -1.29, 1.44], ["Al", 1.34, 1.66, -1.35], ["Al", -1.36, 1.66, 1.37], ["P", 2.68, 0.13, -2.68], ["P", -2.69, 0.13, 2.69], ["P", 2.75, -2.64, 0.01], ["P", 0.0, -2.65, -2.76], ["P", -2.76, -2.65, 0.0], ["P", -0.01, -2.65, 2.76], ["P", 2.76, 0.12, 2.77], ["P", -2.76, 0.12, -2.76], ["P", 2.75, 2.9, 0.05], ["P", -2.76, 2.9, -0.04], ["P", -0.05, 2.91, -2.75], ["P", 0.04, 2.9, 2.76]], "0": [["Al", -1.39, -1.33, -1.42], ["Al", 1.42, -1.33, 1.4], ["Al", -1.35, 1.56, 1.35], ["Al", 1.38, 1.55, -1.39], ["P", -2.7, 0.09, 2.7], ["P", -2.74, -2.68, -0.01], ["P", 0.01, -2.68, 2.75], ["P", 2.72, 0.08, -2.72], ["P", 2.77, -2.68, -0.01], ["P", 0.01, -2.69, -2.77], ["P", 2.76, 0.07, 2.75], ["P", -2.74, 0.07, -2.76], ["P", -2.74, 2.85, -0.03], ["P", 0.04, 2.85, 2.75], ["P", 2.76, 2.84, 0.02], ["P", -0.02, 2.85, -2.76]], "-1": [["Al", -1.37, 1.35, 1.38], ["Al", 1.38, 1.35, -1.37], ["Al", -1.36, -1.39, -1.36], ["Al", 1.36, -1.38, 1.36], ["P", 0.01, 2.73, -2.75], ["P", -2.75, 2.73, 0.01], ["P", -0.01, 2.73, 2.75], ["P", 2.75, 2.73, -0.01], ["P", -2.74, -0.03, -2.74], ["P", 2.74, -0.03, 2.74], ["P", -2.75, -0.01, 2.75], ["P", 2.75, -0.01, -2.75], ["P", -0.01, -2.76, -2.75], ["P", 0.01, -2.76, 2.75], ["P", 2.75, -2.76, 0.01], ["P", -2.75, -2.76, -0.01]]}}}, "notes": {"on all the methods": ["Charges from +1 to −1 were calculated, in a supercell of 54 atoms whose images lie 11.6 Å apart. There, at one mean-value k-point, away from Γ, VASP relaxed 21 defect structures with PBEsol, and then, with r²SCAN, the best at each charge that the defect held. A relaxation stops, often at its first step in the second functional, once it is predicted to gain under 4 meV more in the first or 8 meV in the second (16 after its first step), and that gain is counted. One that runs out of steps may have up to 50 meV left. The size correction (after Kumagai and Oba) uses a static permittivity of 9.5. Of the structures in PBEsol, 12 began from random distortions, at charges of +1, 0 and −1. Where PBEsol left other forms near the best there, the lowest few were relaxed in r²SCAN too. That stage found no clearly lower state that is counted.", "Only the nearest neighbours are listed, so longer bonds may be left out.", "Every value leaves out spin–orbit coupling, which in r²SCAN narrows the host's gap by 0.02 eV (1%).", "The host was relaxed with its symmetry kept. On a coarser k-mesh that both codes took, VASP's gap with the supercell's PAW files differs from our DFT code's in HSE06 by +0.004 eV (+0.2%), and in DD-RSH-CAM by +0.014 eV (+0.6%).", "DD-RSH-CAM's share of exact exchange comes from the electronic permittivity in r²SCAN, and wasn't made self-consistent. Fitted to the screening in the random-phase approximation on r²SCAN's bands, its inverse range is 1.23 Å⁻¹.", "The search can still miss a lower structure. In 91 settled defects of a random sample, twelve further random starting structures at each charge that they held lowered the least energy at some Fermi level by over 0.1 eV in 11, in r²SCAN's first supercell. The median of those falls was 0.4 eV (17% of the gap), and the largest 1.9 eV. Counting unstable charges too, 27 of 424 states fell by over 0.1 eV. This record's values include no such further random structures.", "To scale any error here, 0.1 eV is 4.4% of this crystal's gap in HSE06. The tests and other runs of ours that the methods' notes cite mostly used earlier builds of the programs."], "on r²SCAN": ["Aligned by the mean electrostatic potential, HSE06's valence-band top lies 0.30 eV below r²SCAN's, and its conduction-band bottom 0.05 eV above r²SCAN's, whose gap is 1.93 eV with the supercell's settings. Unless it is said below, a deep level stays put while those edges move, so its depth changes by that edge's shift.", "With r²SCAN, VASP also relaxed the states that are stable or nearly so in a larger supercell, of 128 atoms whose images lie 15.5 Å apart, and corrected them likewise. That changed their energies by +0.12 eV at +1, +0.08 eV at 0, +0.12 eV at 0 with the hole trapped and −0.02 eV at −1. The results include those changes, while the structures are the first cell's. Any other charge takes the change of the nearest one that was repeated without a trapped carrier. Counting from the valence-band top, the first cell alone gave (+1/0) unsettled at 0.25 eV; (0/−1) at 1.07 eV. A still larger cell might move (0/−1) by up to as much again, either way.", "The level (+1/0) isn't settled, since if the localised hole comes out too deep, it comes out too near the valence band. The crossing (+1/−1) doesn't depend on that, and lies 0.59 eV above the valence-band top. At the level (0/−1) the hole is localised on a single Si (one with 4 Al neighbours). Its energy is taken from the orbital that it empties, in the distorted cell with that orbital filled, since r²SCAN would spread it out, and moves with the valence-band top from r²SCAN to HSE06.", "At a charge of −1, it has 4 Al at 2.37 Å, where P had 4 Al at 2.37 Å. At a charge of +1, it has 4 Al at 2.39 to 2.55 Å, where P had 4 Al at 2.37 Å. At a charge of 0 the defect has the localised hole. 34% of its orbital is on one Si, with 26% in all on two P and 17% in all on two Al nearby. The Si's 4 bonds to Al, of 2.37 Å, lengthen by between 0.02 and 0.13 Å.", "The following capture's numbers are only for information, and aren't settled, since the carrier is loosely trapped, and in an earlier test in GaN such a one's emission came out 0.8 eV too low, or 23% of its gap. At a charge of 0 the defect can capture an electron from the conduction-band bottom, which frees 1.35 eV. The atoms then move, by 1.5 amu^½ Å in mass-weighted distance, and give 0.31 eV to phonons, so the emission peaks at 1.04 eV. That relaxation includes its change of −0.05 eV from the first supercell to the larger one in r²SCAN, since that cell changed the two charges' energies unequally. Of the first supercell's 0.36 eV, 0.07 eV is the correction for the cell's size, mostly for the ions' polarisation beyond it. The motion and its forces are only those within the cell. By the forces that set off that motion, the phonons' mean energy is 46 meV, and so the Huang–Rhys factor is 6.8. That makes the band 0.28 eV wide at half its height in the cold, and 0.33 eV at 300 K. The two states' parabolas cross 0.88 eV up, which is the classical barrier to capture without light. Any error in HSE06's gap passes into these energies.", "The spin isn't settled, since in the first supercell, with two unpaired electrons the charge of +1 lies only about 0.01 eV higher than with none.", "These numbers aren't settled, and are only for information. Counted from the valence-band top, the runs put the level (+1/0) at 0.25 eV.", "In GaN, two holes that spread as far over their neighbours as this one still came out about 0.2 eV too deep, or 6% of its gap, in the larger supercell.", "The chemical potentials rest on energies at 0 K in r²SCAN, by our DFT code, of the elements, the host and any competing phases, each relaxed within its symmetry and searched for lower magnetic states in small cells. Those phases were picked from lists of known and predicted crystals by earlier calculations and learned potentials' estimates, so one may have been missed. Unmeasured cells that seem to be only the host with a little of the guest weren't counted."], "on HSE06": ["Our DFT code then relaxed the perfect cell and five of the defect's structures in HSE06, on the same lattice. The perfect cell's atoms hardly moved. The valence-band top is the perfect cell's highest level, moved by HSE06's step from its k-point to the true top, and the gap of 2.3 eV is HSE06's by our DFT code.", "At each structure's end our DFT code searched for a lower electronic state, with the net spin free. The atoms were held in that search, so it can miss a state that is lower only once they have moved. For the states that count it found none more than 0.03 eV lower.", "With r²SCAN, VASP also relaxed the states that are stable or nearly so in a larger supercell, of 128 atoms whose images lie 15.5 Å apart, and corrected them likewise. That changed their energies by +0.12 eV at +1, +0.12 eV at 0 and −0.02 eV at −1. HSE06 wasn't run in that cell, and its energies at those charges are given the same changes. A still larger cell might move a level by up to as much again, either way. Any other charge takes the change of the nearest one that was repeated without a trapped carrier. Where its own hole is spread and not trapped, that state takes the change of the one without it.", "As the Fermi level rises through the gap, the defect's charge goes from +1 to 0, then −1. (+1/0) lies 0.22 eV above the valence-band top and 2.07 eV below the conduction-band bottom. (0/−1) lies 0.74 eV above the valence-band top and 1.54 eV below the conduction-band bottom.", "Counting from the valence-band top, the study from r²SCAN's energies, in the same gap, has (+1/0) unsettled at 0.25 eV; (0/−1) at 0.93 eV. That study's energy at a charge of 0 isn't plain r²SCAN's, whose self-interaction tends to spread a carrier. The trapped hole's energy is taken from its orbital, as calculated in the same structure without that carrier.", "At a charge of −1, it has 4 Al at 2.37 Å, where P had 4 Al at 2.37 Å. At a charge of 0, with one unpaired electron and 36% of the atoms' spin on one Si, it has 4 Al at 2.40 to 2.49 Å, where P had 4 Al at 2.37 Å. At a charge of +1, with two unpaired electrons and 37% of the atoms' spin on one Si, it has 4 Al at 2.44 to 2.59 Å, where P had 4 Al at 2.37 Å.", "The defect's own relaxation in HSE06 gained 0.03 eV at +1, 0.01 eV at 0 and 0.00 eV at −1. With self-interaction taken out, the study in r²SCAN traps a hole 0.93 eV from the valence-band top, at a charge of 0. Methods can differ by half an eV or more on such a carrier, even on one structure.", "At a charge of 0 the defect can capture an electron from the conduction-band bottom, which frees 1.54 eV. The atoms then move, by 1.5 amu^½ Å in mass-weighted distance, and give 0.40 eV to phonons, so the emission peaks at 1.14 eV. Of that relaxation, 0.07 eV is the correction for the cell's size, mostly for the ions' polarisation beyond it. The motion and its forces are only those within the cell. By the forces that set off that motion, the phonons' mean energy is 46 meV, and so the Huang–Rhys factor is 8.7. That makes the band 0.32 eV wide at half its height in the cold, and 0.38 eV at 300 K. The two states' parabolas cross 0.82 eV up, which is the classical barrier to capture without light. Any error in HSE06's gap passes into these energies. Stiff modes rule the phonons' mean energy, so the Huang–Rhys factor is a lower bound. This hybrid's light, as it's calculated here, wasn't checked against measurement."], "on DD-RSH-CAM": ["Our DFT code then relaxed the perfect cell and five of the defect's structures in DD-RSH-CAM, on the same lattice. The perfect cell's atoms hardly moved. The valence-band top is the perfect cell's highest level, moved by DD-RSH-CAM's step from its k-point to the true top, and the gap of 2.5 eV is DD-RSH-CAM's by our DFT code. DD-RSH-CAM's share of exact exchange falls from 100% at short range to 14% at long range, which is the inverse of the crystal's electronic permittivity, and is half way between at 0.4 Å.", "At each structure's end our DFT code searched for a lower electronic state, with the net spin free. The atoms were held in that search, so it can miss a state that is lower only once they have moved. For the states that count it found none more than 0.03 eV lower.", "With r²SCAN, VASP also relaxed the states that are stable or nearly so in a larger supercell, of 128 atoms whose images lie 15.5 Å apart, and corrected them likewise. That changed their energies by +0.12 eV at +1, +0.12 eV at 0 and −0.02 eV at −1. DD-RSH-CAM wasn't run in that cell, and its energies at those charges are given the same changes. A still larger cell might move a level by up to as much again, either way. Any other charge takes the change of the nearest one that was repeated without a trapped carrier. Where its own hole is spread and not trapped, that state takes the change of the one without it.", "Counting from the valence-band top, the study from r²SCAN's energies, in HSE06's gap of 2.3 eV, has (+1/0) unsettled at 0.25 eV; (0/−1) at 0.93 eV. That puts (0/−1) 1.35 eV below HSE06's conduction-band bottom. That study's energy at a charge of 0 isn't plain r²SCAN's, whose self-interaction tends to spread a carrier. The trapped hole's energy is taken from its orbital, as calculated in the same structure without that carrier.", "At a charge of −1, it has 4 Al at 2.37 Å, where P had 4 Al at 2.37 Å. At a charge of 0, with one unpaired electron and 35% of the atoms' spin on one Si, it has 4 Al at 2.40 to 2.49 Å, where P had 4 Al at 2.37 Å. At a charge of +1, with two unpaired electrons and 37% of the atoms' spin on one Si, it has 4 Al at 2.44 to 2.59 Å, where P had 4 Al at 2.37 Å.", "The defect's own relaxation in DD-RSH-CAM gained 0.03 eV at +1, 0.01 eV at 0 and 0.00 eV at −1. With self-interaction taken out, the study in r²SCAN traps a hole 0.93 eV from the valence-band top, at a charge of 0. Methods can differ by half an eV or more on such a carrier, even on one structure.", "Of that relaxation, 0.07 eV is the correction for the cell's size, mostly for the ions' polarisation beyond it. The motion and its forces are only those within the cell. By the forces that set off that motion, the phonons' mean energy is 46 meV, and so the Huang–Rhys factor is 8.7. That makes the band 0.32 eV wide at half its height in the cold, and 0.38 eV at 300 K. The two states' parabolas cross 0.92 eV up, which is the classical barrier to capture without light. Any error in DD-RSH-CAM's gap passes into these energies. Stiff modes rule the phonons' mean energy, so the Huang–Rhys factor is a lower bound. This hybrid's light, as it's calculated here, wasn't checked against measurement."]}, "run_times": ["HSE06 single point, with a search for lower states, in our DFT code, 2 runs (54 atoms): 44 to 66 s each on 8 vCPUs (AMD EPYC, Intel Xeon).", "HSE06 relaxation, with a search for lower states, in our DFT code, 6 runs (54 atoms): 26 to 324 s each on 8 vCPUs (AMD EPYC, Intel Xeon).", "HSE06 band edges of the host in our DFT code (2 atoms): 4 s on 16 vCPUs (AMD EPYC).", "DD-RSH-CAM single point, with a search for lower states, in our DFT code, 2 runs (54 atoms): 87 to 98 s each on 8 vCPUs (AMD EPYC, Intel Xeon).", "DD-RSH-CAM relaxation, with a search for lower states, in our DFT code, 6 runs (54 atoms): 34 to 745 s each on 8 vCPUs (AMD EPYC, Intel Xeon).", "DD-RSH-CAM band edges of the host in our DFT code (2 atoms): 5 s on 16 vCPUs (AMD EPYC).", "HSE06 single point of a reference in our DFT code, 2 runs (2 to 4 atoms): 7 to 9 s each on 8 vCPUs (AMD EPYC).", "r²SCAN single point, with a search for lower states, in our DFT code, 4 runs (54 atoms): 15 to 116 s each on 8 vCPUs (AMD EPYC, Intel Xeon).", "r²SCAN single point of a reference in our DFT code, 2 runs (2 to 4 atoms): 2 to 3 s each on 8 vCPUs (AMD EPYC)."]}